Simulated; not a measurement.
{"formula": "K4SnO4", "space_group": "P-1", "property": "point defect", "of": {"defect": "O vacancy", "site": ["O", "2i", 0.0327, 0.7964, 0.8787]}, "method": {"name": "HSE06 supercell at one k-point, with the atoms held where r²SCAN left them after a search in PBEsol, and corrected for its size", "program": "VASP 6.6.1, with our DFT code for the band gap and the permittivities, and pydefect 0.10.1 for the correction", "known_error": "Seven anion vacancies' levels were 0.5 eV from measured ones on average."}, "notes": ["VASP then ran HSE06 on three of the defect's structures and on the perfect cell, with the atoms held. Those are the states that were stable in r²SCAN or might become so, and the hybrid hasn't tested any other charge. The valence-band top is the perfect cell's highest level, moved by r²SCAN's step from its k-point to the true top, and the gap of 4.0 eV is HSE06's by our DFT code. These values leave out spin–orbit coupling, which hardly changes the ground state's gap.", "Only the nearest neighbours are listed, so longer bonds may be left out.", "The remaining notes are on the crystal's structure and ground state.", "The gap in r²SCAN is typically 20 to 30% too narrow, by our tests."], "caution": "Some of these results are doubtful; see the notes after them.", "values": {"host_band_gap_eV": 4.01, "stable_charges": [2, 0], "further_charges_may_be_stable": true, "transition_levels": [{"charges": "+2/0", "above_valence_band_eV": 2.31, "below_conduction_band_eV": 1.7}]}, "structure": {"cell": {"a": 6.502, "b": 6.516, "c": 9.736, "alpha": 71.77, "beta": 79.76, "gamma": 67.15}, "sites": [["K", "2i", 0.2224, 0.4604, 0.1157], ["K", "2i", 0.2417, 0.2622, 0.5258], ["K", "2i", 0.2573, 0.9129, 0.3314], ["K", "2i", 0.2746, 0.0112, 0.9409], ["Sn", "2i", 0.2785, 0.6549, 0.7467], ["O", "2i", 0.0327, 0.7964, 0.8787], ["O", "2i", 0.1324, 0.66, 0.585], ["O", "2i", 0.4641, 0.3419, 0.8544], ["O", "2i", 0.4679, 0.8468, 0.6921]], "relaxed_in": "r²SCAN", "starting_structure": "a measured one from the Crystallography Open Database"}, "ground_state": {"method": "r²SCAN", "program": "our DFT code", "energy_above_hull_meV_per_atom": 0, "magnetic_order": "none"}, "notes_on_the_results": {"notes": ["Charges from +2 to 0 were calculated, in a supercell of 54 atoms whose images lie 10.7 Å apart. There, at one mean-value k-point, away from Γ, VASP relaxed eight defect structures with PBEsol, and then, with r²SCAN, the best at each charge that the defect held. A relaxation stops, often at its first step in the second functional, once it is predicted to gain under 4 meV more in the first or 8 meV in the second, and that gain is counted. One that runs out of steps may have up to 50 meV left. The size correction (after Kumagai and Oba) uses a static permittivity of 6.7 to 8.1 by axis. Of three sites it is on the one that is lowest at a charge of +2, by 1.32 and 1.36 eV in PBEsol. Its other charges were started only there, and on another site its levels may differ. Of the four sites that O has, only three were calculated.", "As the Fermi level rises through the gap, the defect's charge goes from +2 to 0. (+2/0) lies 2.31 eV above the valence-band top and 1.70 eV below the conduction-band bottom. It takes more than one electron at once (negative U), and there the charge +1 lies 0.13 eV higher. No negative state was found to be stable in the gap.", "Counting from the valence-band top, the study from r²SCAN's energies, in the same gap, has (+2/0) at 2.24 eV.", "At a charge of +2, one O atom nearby moves 2.4 Å, and then has 1 Sn at 1.95 Å and 3 K at 2.65 to 2.74 Å, while one other O atom moves 2.3 Å towards the site. At a charge of 0, its nearest Sn (at first 1.98 Å away) moves about 0.3 Å inwards.", "No run was made at a negative charge, since the search stops where PBEsol shows no level of the defect's own for more electrons, so such a state isn't ruled out.", "HSE06 often makes so wide a gap too narrow, by a few tenths of an eV or, in the widest, by over 2 eV, so levels may lie further from one edge or both than is given, and one just inside the true gap may be missed."]}, "run_times": {"this_property": ["Our DFT code, r²SCAN single point (18 atoms, 32 k-points): 11 s on 4 vCPUs (AMD EPYC 9R14).", "Our DFT code, HSE06 single point with band energies (18 atoms, 32 k-points, bands at 1 k-point): 6.8 min on 16 vCPUs (AMD EPYC).", "Our DFT code, r²SCAN single point with band energies (18 atoms, 60 k-points, bands at 4 k-points): 9 s on 16 vCPUs (AMD EPYC).", "Our DFT code, r²SCAN DFPT Γ-point phonons, permittivity and Born charges with their ground state (18 atoms, 32 k-points, further k-points of its own for the field's response): 52 s on 16 vCPUs (AMD EPYC).", "pydefect, finite-size charge corrections, 10 runs: 2 to 3 s each on 4 vCPUs, summing to 25 s.", "Its runs, timed or not, include those on the perfect crystal, and the semilocal search for the defect's structures."]}}